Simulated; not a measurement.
{"formula": "LiOsCl6", "space_group": "C2/m", "property": "electric field gradients and quadrupole couplings", "method": {"name": "r²SCAN+rVV10", "program": "dft", "known_error": "These runs use the DFT code's usual PAW data, as the ground state did."}, "notes": ["The gradients are for atoms at rest. Vzz is the tensor's principal value of largest size. A coupling is the size of eQVzz/h, for the isotope's tabulated quadrupole moment Q (Stone, IAEA, INDC(NDS)-0833, 2021). A site's number counts its element's sites in the structure's order.", "Spin–orbit coupling is left out, which can move the gradients at and beside Os. In our tests it moved some heavy elements' by next to nothing, and Bi's in Bi₂Se₃ by over half.", "We haven't compared a gradient at Os with measurement, so the known error doesn't cover it.", "The gradients are those of the magnetic state, whose order, uneven filling of the orbitals or slight distortion can give a site a gradient or an asymmetry that the structure's symmetry forbids. Where it makes a site's atoms differ, the largest is given. An NQR line leaves out the hyperfine field of that order, which would split it.", "The gradient at Os depends on how its open d shell is filled, which spin–orbit coupling, left out here, can change. In our tests on four salts of Fe with nearly degenerate d orbitals, the splittings were mostly 1.6 to 3 times too large.", "The remaining notes are on the crystal's structure and ground state.", "Without a U, the gap in r²SCAN+rVV10 of a compound with moments on an open d shell can be several times too narrow.", "The magnetic orders were compared without spin–orbit coupling, which is strong on Os, and can change which is lowest.", "r²SCAN+rVV10 can choose the wrong magnetic order, or give one to a crystal that really has none."], "caution": "The crystal's structure or ground state is in some doubt; see the notes after the results.", "values": {"sites": {"Li": {"Vzz_1e21_V_per_m2": 0.13, "asymmetry": 0.05, "isotope": "7Li", "quadrupole_coupling_size_MHz": 0.126, "highest_NQR_line_MHz": 0.063}, "Os": {"Vzz_1e21_V_per_m2": -5.61, "asymmetry": 0.38, "Vzz_axis": "towards a neighbouring Cl", "isotope": "189Os", "quadrupole_coupling_size_MHz": 117, "highest_NQR_line_MHz": 59.7}, "Cl1": {"Vzz_1e21_V_per_m2": 19.2, "asymmetry": 0.04, "isotope": "35Cl", "quadrupole_coupling_size_MHz": 38.0, "highest_NQR_line_MHz": 19.0}, "Cl2": {"Vzz_1e21_V_per_m2": 18.8, "asymmetry": 0.29, "isotope": "35Cl", "quadrupole_coupling_size_MHz": 37.2, "highest_NQR_line_MHz": 18.9}}}, "structure": {"cell": {"a": 6.132, "b": 10.505, "c": 6.065, "beta": 110.63}, "sites": [["Li", "2a", 0, 0, 0], ["Os", "2d", 0, 0.5, 0.5], ["Cl", "4i", 0.269, 0, 0.725], ["Cl", "8j", 0.2328, 0.3444, 0.7404]], "relaxed_in": "r²SCAN+rVV10", "starting_structure": "a calculated one from the Alexandria database"}, "ground_state": {"method": "r²SCAN+rVV10", "program": "dft", "energy_above_hull_meV_per_atom": 11, "magnetic_order": "antiferromagnetic"}, "notes_on_the_results": {"notes": ["By Löwdin's projections in the DFT code, Os's d orbitals hold 6.15 electrons, and dxy + dx²−y² − (dxz + dyz)/2 − dz² is −0.05, with z along the axis of Vzz. These counts move charge from anions to cations, so they compare only between sites with like neighbours, and to about 0.03 electron. A positive imbalance makes Vzz more positive, but uneven p orbitals, which aren't counted, often outweigh it.", "The remaining notes are on the crystal's structure and ground state.", "In its magnetic order, a distortion strains the crystal by up to 0.2%, which is averaged out in the structure that is given."]}, "run_times": {"this_property": ["r²SCAN+rVV10 single point with electric field gradients (16 atoms, 108 k-points, spin-polarised): 45 s on 4 vCPUs (Intel Xeon).", "r²SCAN+rVV10 single point (16 atoms, 108 k-points, spin-polarised): 25 s on 16 vCPUs (Intel Xeon).", "Together these used 9.7 vCPU-minutes."]}}